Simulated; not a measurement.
{"formula": "B4C", "space_group": "Cm", "property": "the electronic and static permittivities, Born charges and optical vibrations at Γ", "method": {"name": "the dielectric response, starting from the crystal as relaxed in RPBE", "program": "our DFT code", "run_in": "RPBE", "as_run": ["Our DFT code calculated the response to a field and the vibrations at Γ by perturbation theory in RPBE, for the relaxed crystal."], "by_quantity": ["birefringence: RPBE, of the electrons alone, at long wavelengths; in size", "refractive index: RPBE, of the electrons alone, at long wavelengths"], "in_general": "Perturbation theory gives the electronic permittivity and, except in most magnets, the Born charges. Where it can't take the ground state's functional, another stands in. Harmonic vibrations give the ions' part. Against measurements, r²SCAN's electronic permittivity was typically 5% off (HSE06's 2%), at worst 31% high or 66% low, and the top frequency 3%. Across 120 crystals, r²SCAN's static permittivity was typically 4% off below 20, and 21% above. Our DFT code gives the electrons' response and force constants. A repeat uses VASP. Our own scripts take slopes where runs give only forces or Berry phases, impose symmetry and sum rules, find the modes, and apply Gonze and Lee's formulas.", "caveats": ["Real boron carbide has mostly B₁₁C icosahedra and C–B–C chains, and is rhombohedral because the C takes different places in different icosahedra. In this ordered monoclinic model it always takes the same."]}, "notes": ["Our DFT code calculated the response to a field and the vibrations at Γ by perturbation theory in RPBE, for the relaxed crystal."], "values": {"electronic_permittivity": 7.05, "static_permittivity": 8.2, "refractive_index": 2.655, "birefringence": 0.045, "lowest_optical_vibration_at_Γ_in_cm⁻¹": 365, "highest_vibration_at_Γ_without_the_longitudinal_shift_in_cm⁻¹": 1568, "highest_vibration_at_Γ_with_the_longitudinal_shift_in_cm⁻¹": 1597}, "structure": {"cell": {"a": 8.828, "b": 5.637, "c": 5.088, "beta": 118.87}, "sites": [["B", "2a", 0, 0, 0], ["B", "2a", 0.1854, 0, 0.6567], ["B", "2a", 0.3835, 0, 0.6311], ["B", "2a", 0.6941, 0, 0.8089], ["B", "4b", 0.0249, 0.1625, 0.3239], ["B", "4b", 0.1327, 0.2566, 0.1186], ["B", "4b", 0.251, 0.2543, 0.514], ["B", "4b", 0.3568, 0.161, 0.3042], ["C", "2a", 0.1965, 0, 0.9941], ["C", "2a", 0.5728, 0, 0.9235], ["C", "2a", 0.8176, 0, 0.7007]], "relaxed_in": "RPBE", "starting_structure": "a calculated one from the Materials Project"}, "notes_on_the_results": {"notes": ["Electronic permittivity ε∞, with the ions held: 7.09 along b, and from 6.91 to 7.15 in the plane of a and c, with a mean of 7.05. Well below the gap and above the vibrations, the mean gives a refractive index of 2.655, and the birefringence is 0.045.", "Born charges in e, as means over directions, with their range over an element's sites: B −0.19 to +2.40, C −1.83 to −0.69.", "Static permittivity, with the ions free and the cell held: 8.53 along b, and from 7.57 to 8.37 in the plane of a and c, with a mean of 8.15. Of the 1.10 that the ions add to the mean, 0.28 comes from the vibration at 365 cm⁻¹ (kinetic energy 95% B), 0.27 from that at 400 cm⁻¹ (98% B) and 0.09 from that at 1078 cm⁻¹ (69% B and 31% C). The polar vibrations' mean frequency, weighted by what each adds and taken over inverse squares, is 493 cm⁻¹.", "Optical vibrations at Γ, without the longitudinal shift, run from 365 to 1568 cm⁻¹, and number 42. The lowest one's kinetic energy is 95% B, and the highest one's 64% B and 36% C. With the field that a long polar wave brings, the highest frequency in any direction is 1597 cm⁻¹."]}, "run_times": {"this_calculation": ["Our DFT code, RPBE DFPT Γ-point phonons, permittivity and Born charges with their ground state (15 atoms, 80 k-points, 96-point k-mesh for the field's response in a reduced basis): 64 s on 16 vCPUs (Intel Xeon)."]}}